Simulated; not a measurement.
{"formula": "ZnMo2O7", "space_group": "P2_1", "property": "point defect", "of": {"defect": "Zn vacancy"}, "method": {"name": "r²SCAN supercell at one k-point, searched from several starting structures in PBEsol, corrected for its size, and set against HSE06's band edges", "program": "VASP 6.6.1, with our DFT code for the band edges and the permittivity, and pydefect 0.10.1 for the correction"}, "notes": ["Charges from +4 to −2 were calculated, in a supercell of 60 atoms whose images lie 9.8 Å apart. There, at one mean-value k-point, away from Γ, VASP relaxed 59 defect structures with PBEsol, and then, with r²SCAN, the best at each charge that the defect held. A relaxation stops, often at its first step in the second functional, once it is predicted to gain under 4 meV more in the first or 8 meV in the second, and that gain is counted. One that runs out of steps may have up to 50 meV left. The size correction (after Kumagai and Oba) uses a static permittivity of 6.3 to 8.3 by axis.", "Only the nearest neighbours are listed, so longer bonds may be left out.", "The remaining notes are on the crystal's structure and ground state.", "In a wide-gap oxide of Ti, V, Nb, Ta, Mo or W, the gap in r²SCAN is typically 0 to 15% below the measured edge of absorption, by our tests."], "caution": "Some of these results are doubtful; see the notes after them.", "structure": {"cell": {"a": 5.303, "b": 8.843, "c": 7.757, "beta": 84.76}, "sites": [["Zn", "2a", 0.148, 0, 0.3988], ["Mo", "2a", 0.3249, 0.4749, 0.8893], ["Mo", "2a", 0.3853, 0.6155, 0.3385], ["O", "2a", 0.0248, 0.5058, 0.8195], ["O", "2a", 0.1965, 0.4894, 0.4658], ["O", "2a", 0.2543, 0.7882, 0.409], ["O", "2a", 0.3099, 0.0889, 0.5983], ["O", "2a", 0.4023, 0.2853, 0.8654], ["O", "2a", 0.3266, 0.5333, 0.1191], ["O", "2a", 0.4558, 0.0772, 0.244]], "relaxed_in": "r²SCAN", "starting_structure": "a calculated one from the Alexandria database"}, "values": {"stable_charges": null, "transition_levels": null, "formation_energy_with_fermi_level_at_valence_band_top_eV": null, "formation_energy_with_fermi_level_in_mid_gap_eV": null}, "ground_state": {"method": "r²SCAN", "program": "our DFT code", "energy_above_hull_meV_per_atom": 52, "magnetic_order": "none"}, "notes_on_the_results": {"notes": ["The band edges are HSE06's, by our DFT code, 4.9 eV apart. Aligned by the mean electrostatic potential, HSE06's valence-band top lies 0.84 eV below r²SCAN's, and its conduction-band bottom 0.35 eV above r²SCAN's, whose gap is 3.66 eV with the supercell's settings. Unless it is said below, a deep level stays put while those edges move, so its depth changes by that edge's shift.", "The defect's levels aren't settled, since at a charge of +4, +2 and +1 the whole cell rearranged. Started from the same rearrangement, the perfect supercell gains nothing that matters in PBEsol, so the rearrangement is the defect's own, and reaches too far for this cell.", "The study goes on without counting those runs of the defect, so none of the numbers below is settled. That leaves no calculated state at a charge of +2 and +1, though one there may be stable. It may lie far lower, so any formation energy below may be far too high, and any charge beyond those that were calculated is a guess. As the Fermi level rises through the gap, the defect's charge goes from +3 to 0, then −2. (+3/0) isn't settled: at a charge of +2, a state that holds its electron may be missing. The charge of 0 may not be stable at all, since the state at a charge of +1 may lie lower. (0/−2) lies 2.22 eV above the valence-band top and 2.63 eV below the conduction-band bottom. It takes more than one electron at once (negative U), and there the charge −1 lies 0.26 eV higher.", "At a charge of −2, its 5 nearest O (at first 1.96 to 2.05 Å away) move by 0.1 to 0.3 Å outwards. At a charge of 0, one O atom nearby moves 1.8 Å, and then has 1 O at 1.42 Å, while 3 other O atoms move 0.9 to 1.2 Å. At a charge of +3, with one unpaired electron and 84% of the atoms' spin on two O, one O atom nearby moves 2.6 Å, into the empty site, and then has 2 O at 1.32 to 1.43 Å.", "Formation energy, not settled: 2.93 eV with the Fermi level in mid-gap (−0.44 eV at the valence-band top and −1.92 eV at the conduction-band bottom), under the conditions of growth that favour the defect most, with a chemical potential, counted from the element at 0 K, of −2.52 eV for Zn, in equilibrium with O₂ gas at 1000 K and 1 bar, solid MoO₃ from the Materials Project and solid ZnMoO₄ from the Materials Project. Under the conditions that favour it least, it costs 0.12 eV more. Where the energy is below zero, the defect would form until it had moved the Fermi level. These energies put the crystal 52 meV per atom above its competing phases of other formulas, so it is taken as level with them, which narrows the chemical potentials' range or fixes them.", "At a charge of −1 the defect can capture a hole from the valence-band top, which frees 2.48 eV. Its luminescence isn't settled, since its levels aren't, so these numbers are only for information. The atoms then rearrange, by 18.6 amu^½ Å in mass-weighted distance, and give 2.33 eV to phonons, so the emission peaks at 0.15 eV. Of that relaxation, 0.20 eV is the correction for the cell's size, mostly for the ions' polarisation beyond it. The motion and its forces are only those within the cell. An atom moves by 1.5 Å or more, so that distance is too long if a like site lies nearer. By the forces that set off that motion, the phonons' mean energy is 13 meV, and so the Huang–Rhys factor is 174. That makes the band 0.42 eV wide at half its height in the cold, and 0.83 eV at 300 K. The two states' parabolas cross 0.00 eV up, which is the classical barrier to capture without light. Any error in HSE06's gap passes into these energies. This capture is at the level (0/−1), 2.48 eV above the valence-band top and 2.37 eV below the conduction-band bottom. That isn't among the levels above, since the state at a charge of −1 misses being stable by 0.26 eV where it comes nearest. In that state, with one unpaired electron and 62% of the atoms' spin on one O, its 5 nearest O (at first 1.96 to 2.05 Å away) move by up to 0.4 Å outwards.", "At a charge of +4, +3, +2, +1 and 0 at least one starting structure didn't settle, or rearranged the whole cell, and is left out. At a charge of 0 or above, the vacancy's holes can bond the anions around it in many ways. So further starting structures brought those anions together, or moved one towards the empty site. The most promising new structures, if any, were also relaxed in r²SCAN, and count where it finds them clearly lower. A still lower one isn't ruled out.", "These further numbers aren't settled. States at a charge of +4, +2 and +1 aren't counted, since the whole cell rearranged. If they are counted, then by r²SCAN's own states, at +4, +3, +2, +1, 0, −1 and −2, the metastable (+3/+2) lies 0.20 eV above the valence-band top, (+4/+2) lies 0.32 eV above the valence-band top, (+2/0) lies 1.79 eV above the valence-band top, the metastable (+2/+1) lies 1.85 eV above the valence-band top and the uncounted state at a charge of +1 misses being stable by 0.06 eV.", "The remaining notes are on the crystal's structure and ground state.", "The crystal's relaxation moved far from the starting structure."], "on_the_method": {"known_error": "This sort of defect wasn't checked systematically, but donors' levels deeper than 0.1 eV were 0.4 eV from measured ones on average, and anion vacancies' 0.6 eV; formation energies were 0.5 eV off for Schottky and Frenkel pairs, nearly all in halides, and a like calculation of neutral oxygen vacancies was 0.8 eV off."}}, "run_times": {"this_property": ["Our DFT code, r²SCAN single point (20 atoms, 36 k-points): 18 s on 4 vCPUs (AMD EPYC).", "Our DFT code, HSE06 single point with band energies (20 atoms, 20 k-points, bands at 4 k-points): 2.8 min on 16 vCPUs (Intel Xeon).", "Our DFT code, r²SCAN single point with band energies (20 atoms, 60 k-points, bands at 4 k-points): 26 s on 4 vCPUs (AMD EPYC).", "Our DFT code, r²SCAN DFPT Γ-point phonons, permittivity and Born charges with their ground state (20 atoms, 36 k-points, further k-points of its own for the field's response): 78 s on 16 vCPUs (AMD EPYC).", "pydefect, finite-size charge corrections, 57 runs: 2 to 4 s each on 4 vCPUs, summing to 2.3 min.", "Its runs, timed or not, include those on the perfect crystal, and any on an element, but not those behind its hull of competing phases."]}}